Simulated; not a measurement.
{"material": "amorphous SiO₂/largely crystalline HfO₂ with an oxide layer of 75% In and 25% Lu", "family": "dipole layers between amorphous silica and largely crystalline hafnia", "design": {"dopant": "In", "codopant": "Lu", "share": 25}, "added_cations_1e14_per_cm2": {"In": 5.44, "Lu": 1.81}, "method": "Learned potentials made this structure. NEP89 quenched the two films, and PET-MAD relaxed them, and then, with every mass set to 25 u, melted the middle of the stack at 5000 K, held it at 3200 K for 4.5 ps, cooled it to 1400 K in 9 ps and then to 100 K, and relaxed it. r²SCAN at 500 eV (PAW, Γ point, dipole correction) then relaxed it for up to 12 steps, towards 0.12 eV/Å. Atoms tagged 0 stayed where the potentials put them, and those tagged 2 moved as one body. The undoped stacks' and crystalline oxides' values were calculated beforehand in the DFT code, with the same PAW files. A threshold shift is the vacuum step of a blank, which is the same stack with a layer of HfO₂, less this stack's.", "check_against_measurements": "This method missed its check: for six elements, differences between mean shifts were 0.32 V off, where 0.25 was allowed and predicting no change gives 0.44. That supports a large change's direction, and not its size. The other quantities are unchecked. No measured shift was compared for In. No measured shift was compared for Lu.", "limits": "There is no silicon channel, gate metal or fixed charge, and the layer was put at the interface by hand. The potentials have no explicit long-range electrostatics. PET-MAD's energies favour large dipoles more than r²SCAN's do, so it probably exaggerates differences between layers. The slab's free faces can set its gap. The melt's height is fixed by an assumed volume for each oxide, which the added thickness mostly repeats.", "note": "This is one small glass. Its step scatters from glass to glass by 0.6 to 1.2 V, depending on the layer, so only the mean of many is a prediction. A state's shares are as the DFT code divides it among the atoms, and another division would give other shares.", "zero_of_the_shifts": "The blank only adds HfO₂ to HfO₂, which should shift nothing, yet its vacuum step lies 0.26 ± 0.05 V from that of the stack with no layer, for an unknown cause. So the zero of these shifts is unsure by about that much, and those from the blank were mostly more negative than the measured ones. This layer's mean shift is negative from the blank and positive from the stack with no layer, so the calculation doesn't show which way it moves a threshold.", "threshold_shift_of_all_cells_V": {"mean": -0.205, "standard_error": 0.072, "cells": 127, "mean_from_the_stack_with_no_layer": 0.057}, "r2SCAN": {"vacuum_step_hafnia_less_silica_eV": 0.114, "slab_gap_eV": 2.388, "highest_filled_state_shares": {"O": 0.96, "Si": 0.0, "Hf": 0.04, "Lu": 0.0, "In": 0.0}, "lowest_empty_state_shares": {"O": 0.54, "Si": 0.13, "Hf": 0.01, "Lu": 0.01, "In": 0.31}, "threshold_shift_V": -1.344, "largest_force_left_eV_per_angstrom": 0.129, "dopants": {"In": {"effective_coordination_number": 4.41, "oxygen_bond_angstrom": 2.091, "share_of_its_oxygens_on_Si": 0.52, "share_of_its_oxygens_on_Hf": 0.38}, "Lu": {"effective_coordination_number": 5.33, "oxygen_bond_angstrom": 2.19, "share_of_its_oxygens_on_Si": 0.18, "share_of_its_oxygens_on_Hf": 0.73}}, "Si_O_Si_bridges": 40, "oxygens_on_one_Si": 15, "O_O_bonds": 0}, "structure_from_the_learned_potentials": {"cell_angstrom": [10.5, 10.5, 29.0], "elements": "O Si O O Si Si O O O O O Si O Si O Si O O Si O O O O Si Si O Si O Si O Si O O O Si Si O O Si O O O Si O Si O Si Si Si O O O Si Si O O O Si O O O O O O O Si O O O O O O O O O Hf Hf O O O O O O O O Hf O O O O O O O Hf O O O O O O Hf Hf O O O O Hf O Hf Hf O O O Hf Hf O O O O Hf O O O Hf O Hf O O O Hf Hf Hf O Hf O Hf O Hf Hf Hf Hf O O Hf Lu O In O O In O O O In O O In Lu O In O O O In", "tags": "10000011001001100010110110111100101010111001000100110000111000100000101021221112222212211222121221111221111112211112122111212222222222111122111111111111111111111111", "positions_angstrom": [[8.447, 9.39, 9.617], [5.124, 1.172, 6.212], [5.323, 3.706, 8.55], [8.865, 1.651, 5.915], [7.66, 2.62, 6.434], [10.136, 1.412, 6.885], [8.722, 0.998, 13.284], [3.947, 0.295, 10.417], [8.237, 4.099, 6.182], [4.528, 6.225, 8.556], [10.334, 8.324, 12.084], [8.641, 9.618, 8.042], [7.549, 8.554, 5.19], [1.178, 9.255, 11.919], [1.678, 4.365, 12.087], [0.167, 6.698, 8.576], [8.772, 8.165, 7.34], [3.753, 8.69, 9.017], [2.896, 9.988, 9.45], [9.89, 0.076, 7.764], [5.733, 1.905, 15.534], [5.561, 1.171, 12.587], [0.75, 8.021, 7.78], [9.63, 6.995, 11.53], [2.894, 7.979, 17.972], [2.434, 0.303, 8.076], [7.371, 8.57, 10.556], [8.076, 7.283, 11.228], [2.406, 3.545, 10.948], [3.212, 4.427, 9.884], [5.025, 7.752, 8.601], [9.002, 6.321, 5.372], [5.994, 1.948, 10.33], [10.246, 2.674, 7.914], [10.07, 0.399, 13.879], [6.013, 2.256, 8.747], [6.662, 9.616, 15.094], [3.163, 4.462, 7.153], [10.257, 2.59, 9.54], [9.18, 4.22, 14.709], [6.85, 9.583, 11.647], [3.552, 1.296, 5.832], [1.809, 5.321, 6.851], [4.204, 7.034, 17.961], [9.44, 5.14, 6.4], [1.423, 5.681, 8.404], [2.34, 0.419, 6.466], [8.475, 5.014, 13.502], [8.935, 7.883, 5.732], [7.305, 10.165, 7.318], [1.572, 9.666, 10.355], [7.438, 4.06, 12.706], [4.047, 4.688, 8.545], [1.264, 8.144, 6.231], [5.156, 1.198, 7.85], [0.493, 4.634, 6.13], [6.201, 7.946, 9.651], [4.669, 1.444, 11.282], [9.024, 2.384, 10.437], [9.471, 5.82, 7.878], [0.996, 1.225, 6.06], [10.416, 8.448, 5.327], [9.625, 5.742, 12.56], [2.024, 6.709, 5.984], [6.22, 2.295, 5.722], [6.49, 9.203, 6.269], [7.465, 2.416, 8.038], [5.609, 8.139, 7.125], [10.385, 6.754, 10.128], [2.268, 9.375, 5.944], [1.228, 2.732, 10.091], [5.518, 10.246, 5.535], [4.577, 5.122, 23.76], [6.883, 7.74, 17.106], [7.061, 10.37, 21.992], [8.536, 3.371, 23.379], [9.904, 6.878, 19.5], [3.153, 9.173, 19.028], [0.42, 5.223, 20.233], [1.812, 3.368, 21.993], [4.579, 8.62, 23.756], [7.058, 3.372, 21.996], [9.784, 3.379, 21.792], [4.58, 1.621, 23.757], [3.409, 1.306, 16.771], [5.946, 5.122, 22.286], [4.537, 10.373, 21.799], [3.286, 1.443, 19.727], [0.39, 2.859, 17.781], [1.812, 6.868, 21.995], [2.137, 1.616, 23.807], [9.831, 1.623, 23.745], [8.25, 0.199, 19.265], [0.698, 5.118, 22.278], [1.173, 4.115, 15.686], [7.391, 8.622, 23.807], [2.136, 5.115, 23.808], [10.054, 7.263, 15.924], [5.945, 8.801, 20.094], [5.817, 1.59, 20.163], [9.939, 2.849, 15.935], [0.701, 8.617, 22.276], [4.533, 6.873, 21.801], [5.535, 5.036, 19.883], [9.438, 8.707, 18.196], [3.113, 3.605, 18.265], [7.262, 1.828, 18.369], [5.892, 10.415, 17.973], [7.387, 8.876, 18.673], [0.702, 1.617, 22.275], [7.392, 1.62, 23.806], [7.88, 6.955, 19.356], [0.799, 0.139, 17.921], [10.179, 10.314, 19.592], [4.535, 3.253, 19.67], [2.137, 8.619, 23.807], [9.734, 9.596, 14.852], [7.06, 6.87, 21.997], [1.814, 10.368, 21.99], [0.75, 5.895, 16.619], [4.166, 4.264, 14.392], [2.153, 6.45, 15.096], [9.83, 5.123, 23.752], [10.084, 3.551, 19.521], [9.832, 8.619, 23.747], [8.537, 6.869, 23.38], [4.532, 3.376, 21.802], [9.784, 6.872, 21.791], [7.39, 5.12, 23.81], [3.282, 3.367, 23.386], [8.538, 10.369, 23.377], [5.949, 1.62, 22.285], [9.787, 10.371, 21.791], [3.284, 10.367, 23.383], [0.405, 8.565, 20.211], [5.947, 6.152, 18.231], [0.476, 1.686, 20.077], [5.095, 0.222, 15.999], [3.284, 6.867, 23.386], [5.95, 8.621, 22.285], [4.609, 10.342, 19.714], [9.895, 5.331, 18.014], [4.95, 7.501, 13.783], [2.09, 1.759, 18.165], [4.433, 3.318, 16.349], [2.542, 8.746, 16.521], [3.066, 8.182, 14.446], [1.512, 7.068, 18.142], [0.7, 0.083, 12.735], [5.662, 9.502, 13.255], [8.405, 1.949, 16.788], [5.675, 2.982, 18.058], [4.018, 10.047, 14.437], [0.403, 9.154, 16.545], [2.415, 8.484, 12.539], [7.599, 6.27, 14.169], [7.54, 2.087, 12.118], [8.089, 8.059, 15.327], [0.288, 1.443, 14.905], [5.589, 5.724, 14.507], [3.515, 2.531, 11.558], [5.768, 5.166, 16.55], [8.214, 3.238, 19.334], [2.207, 4.72, 13.969]]}, "structure_after_r2SCAN": {"cell_angstrom": [10.5, 10.5, 29.0], "elements": "O Si O O Si Si O O O O O Si O Si O Si O O Si O O O O Si Si O Si O Si O Si O O O Si Si O O Si O O O Si O Si O Si Si Si O O O Si Si O O O Si O O O O O O O Si O O O O O O O O O Hf Hf O O O O O O O O Hf O O O O O O O Hf O O O O O O Hf Hf O O O O Hf O Hf Hf O O O Hf Hf O O O O Hf O O O Hf O Hf O O O Hf Hf Hf O Hf O Hf O Hf Hf Hf Hf O O Hf Lu O In O O In O O O In O O In Lu O In O O O In", "tags": "10000011001001100010110110111100101010111001000100110000111000100000101021221112222212211222121221111221111112211112122111212222222222111122111111111111111111111111", "positions_angstrom": [[8.47, 9.396, 9.608], [5.124, 1.172, 6.212], [5.323, 3.706, 8.55], [8.865, 1.651, 5.915], [7.66, 2.62, 6.434], [10.136, 1.412, 6.885], [8.717, 1.161, 13.211], [3.998, 0.33, 10.391], [8.237, 4.099, 6.182], [4.528, 6.225, 8.556], [10.522, 8.365, 12.133], [8.641, 9.618, 8.042], [7.549, 8.554, 5.19], [1.246, 9.442, 11.929], [1.804, 4.476, 12.118], [0.167, 6.698, 8.576], [8.772, 8.165, 7.34], [3.753, 8.69, 9.017], [2.937, 10.017, 9.451], [9.89, 0.076, 7.764], [6.23, 2.142, 15.355], [5.623, 1.346, 12.602], [0.75, 8.021, 7.78], [9.692, 7.132, 11.553], [3.288, 8.482, 17.862], [2.434, 0.303, 8.076], [7.344, 8.639, 10.53], [8.129, 7.514, 11.391], [2.42, 3.578, 10.971], [3.218, 4.428, 9.875], [5.025, 7.752, 8.601], [9.002, 6.321, 5.372], [6.005, 2.0, 10.324], [10.246, 2.674, 7.914], [10.152, 0.711, 13.762], [6.013, 2.256, 8.747], [7.049, 9.744, 15.112], [3.163, 4.462, 7.153], [10.219, 2.73, 9.558], [9.281, 4.326, 14.706], [6.686, 9.753, 11.421], [3.552, 1.296, 5.832], [1.809, 5.321, 6.851], [4.594, 7.559, 17.62], [9.44, 5.14, 6.4], [1.423, 5.681, 8.404], [2.34, 0.419, 6.466], [8.644, 5.225, 13.562], [8.935, 7.883, 5.732], [7.305, 10.165, 7.318], [1.617, 9.691, 10.334], [7.394, 4.416, 12.845], [4.047, 4.688, 8.545], [1.264, 8.144, 6.231], [5.156, 1.198, 7.85], [0.493, 4.634, 6.13], [6.256, 7.873, 9.618], [4.711, 1.477, 11.278], [8.967, 2.698, 10.46], [9.471, 5.82, 7.878], [0.996, 1.225, 6.06], [10.416, 8.448, 5.327], [9.745, 5.818, 12.497], [2.024, 6.709, 5.984], [6.22, 2.295, 5.722], [6.49, 9.203, 6.269], [7.465, 2.416, 8.038], [5.609, 8.139, 7.125], [10.321, 6.853, 10.099], [2.268, 9.375, 5.944], [1.187, 2.831, 10.13], [5.518, 10.246, 5.535], [5.282, 5.584, 23.733], [7.49, 7.918, 17.248], [7.766, 10.833, 21.965], [9.241, 3.833, 23.352], [10.713, 7.35, 19.557], [3.728, 9.651, 18.882], [1.145, 5.628, 20.202], [2.516, 3.83, 21.966], [5.284, 9.082, 23.73], [7.763, 3.834, 21.97], [10.488, 3.842, 21.765], [5.284, 2.083, 23.73], [3.942, 1.626, 16.752], [6.651, 5.584, 22.26], [5.241, 10.835, 21.773], [3.914, 1.879, 19.681], [0.946, 3.285, 17.701], [2.516, 7.33, 21.969], [2.842, 2.078, 23.78], [10.536, 2.085, 23.718], [8.815, 0.544, 19.337], [1.402, 5.58, 22.252], [1.355, 4.547, 15.541], [8.095, 9.084, 23.781], [2.841, 5.578, 23.782], [10.566, 7.619, 15.846], [6.521, 9.223, 20.095], [6.435, 2.022, 20.122], [10.334, 3.14, 15.909], [1.406, 9.079, 22.249], [5.237, 7.335, 21.774], [6.032, 5.499, 19.633], [10.061, 9.186, 18.115], [3.703, 3.999, 18.148], [7.83, 2.157, 18.418], [6.455, 10.803, 17.952], [8.048, 9.164, 18.774], [1.406, 2.079, 22.248], [8.097, 2.082, 23.78], [8.773, 7.588, 19.643], [1.311, 0.632, 17.821], [10.772, 10.782, 19.562], [5.144, 3.664, 19.588], [2.842, 9.081, 23.78], [9.983, 9.938, 14.798], [7.765, 7.333, 21.97], [2.518, 10.83, 21.963], [1.234, 6.289, 16.609], [4.468, 4.403, 14.216], [2.704, 6.676, 15.087], [10.534, 5.585, 23.726], [10.698, 4.007, 19.468], [10.536, 9.081, 23.721], [9.242, 7.331, 23.353], [5.236, 3.838, 21.775], [10.489, 7.334, 21.764], [8.094, 5.583, 23.783], [3.987, 3.829, 23.359], [9.242, 10.831, 23.35], [6.653, 2.082, 22.258], [10.492, 10.834, 21.764], [3.988, 10.829, 23.356], [1.124, 9.091, 20.166], [6.187, 6.507, 17.907], [1.15, 2.137, 20.009], [5.596, 0.516, 16.02], [3.988, 7.329, 23.359], [6.654, 9.083, 22.258], [5.21, 10.754, 19.684], [10.443, 5.747, 18.048], [5.21, 7.719, 13.539], [2.642, 2.175, 18.165], [4.96, 3.569, 16.221], [2.787, 9.141, 16.428], [3.426, 8.467, 14.438], [2.022, 7.472, 18.173], [0.626, 0.329, 12.504], [6.033, 9.698, 13.299], [8.944, 2.096, 16.806], [6.266, 3.334, 17.944], [4.452, 10.248, 14.546], [0.747, 9.667, 16.448], [2.532, 8.916, 12.673], [7.915, 6.557, 14.213], [7.489, 2.413, 12.276], [8.532, 8.262, 15.375], [0.47, 1.812, 14.644], [5.862, 5.909, 14.154], [3.509, 2.522, 11.534], [6.047, 5.516, 16.254], [8.846, 3.573, 19.296], [2.532, 4.983, 13.907]]}, "run_times": ["melt and quench of 2 cells with the learned potential PET-MAD, 64 runs (164 atoms): 2,206 to 5,253 s each on 4 vCPUs (AMD EPYC, Intel Xeon).", "r²SCAN relaxation, 128 runs (164 atoms): 121 to 874 s each on 16 vCPUs (AMD EPYC, Intel Xeon).", "HSE06 single point, 4 runs (164 atoms): 380 to 559 s each on 16 vCPUs (AMD EPYC)."]}